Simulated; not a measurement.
{"formula": "RbYScBr6", "space_group": "P-31c", "property": "relaxed structure and formation energy", "method": {"name": "r²SCAN+rVV10", "program": "dft"}, "notes": ["A learned potential took the relaxation's first steps, and DFT finished it. No distortion of lower symmetry was looked for, except any that an order of spins or orbitals brings, so the crystal may be unstable against one.", "The hull is built from a list of measured and predicted phases of these elements, in the same method. Most of those were relaxed by a learned potential and then loosely by DFT, which in a few left the potential's cell as it was.", "In our tests the cohesive energies of 22 transition metals missed by 0.4 eV per atom on average, and a compound carries its elements' errors in proportion.", "Our list of phases has no other structure of this formula, so none was compared.", "Without a U, the gap in r²SCAN+rVV10 of a compound with moments on an open d shell can be several times too narrow.", "r²SCAN+rVV10 can choose the wrong magnetic order, or give one to a crystal that really has none."], "caution": "Some of these results are doubtful; see the notes after them.", "structure": {"cell": {"a": 7.115, "c": 14.871}, "sites": [["Rb", "2b", 0, 0, 0], ["Y", "2c", "1/3", "2/3", 0.25], ["Sc", "2d", "2/3", "1/3", 0.25], ["Br", "12i", 0.0055, 0.3719, 0.6413]], "relaxed_in": "r²SCAN+rVV10", "before_relaxation": {"source": "a calculated one from the Alexandria database", "space_group": "P-31c", "cell": {"a": 7.129, "c": 15.855}, "sites": [["Rb", "2b", 0, 0, 0], ["Y", "2c", "1/3", "2/3", 0.25], ["Sc", "2d", "2/3", "1/3", 0.25], ["Br", "12i", 0.0084, 0.3695, 0.6473]]}}, "values": {"formation_energy_eV_per_atom": -1.954, "energy_above_hull_meV_per_atom": 59, "cohesive_energy_eV_per_atom": 3.98, "band_gap_eV": 0.35, "gap_is_direct": false, "least_direct_gap_eV": 0.5, "density_g_per_cm3": 3.56, "volume_Å3_per_atom": 36.22, "magnetic_order": "ferromagnetic", "kind_of_order_is_decided_in_this_method": false, "net_moment_μB_per_formula_unit": 1.0, "dimensions_of_bonding": 3, "is_polar": false, "nearest_neighbours_Å": {"Sc–Br": 2.75, "Y–Br": 2.8, "Rb–Br": 3.36}, "neighbours": {"Rb": "6 Br at 3.36 Å [RbBr₆ octahedron, angles 85 to 95°]", "Y": "6 Br at 2.80 Å [YBr₆ octahedron, angles 84 to 97°]", "Sc": "6 Br at 2.75 Å [ScBr₆ octahedron, angles 85 to 97°]", "Br": "1 Sc at 2.75 Å, 1 Y at 2.80 Å and 1 Rb at 3.36 Å"}, "lowest_mixture_of_other_formulas": [{"formula": "RbY2Br7", "space_group": "Pnma", "share_of_atoms": 0.37, "formation_energy_eV_per_atom": -2.134, "structure_is_by_analogy": true}, {"formula": "ScBr2", "space_group": "R3m", "share_of_atoms": 0.333, "formation_energy_eV_per_atom": -1.782, "structure_is_from": "Alexandria"}, {"formula": "Rb2YBr5", "space_group": "Pnma", "share_of_atoms": 0.296, "formation_energy_eV_per_atom": -2.122, "structure_is_by_analogy": true}], "energy_above_that_mixture_meV_per_atom": 59}, "notes_on_the_results": {"notes": ["Through its 6 Br, Y shares edges with 3 Sc. Through its 6 Br, Sc shares edges with 3 Y. That count leaves out Rb.", "The formation energy is relative to bcc Rb, hcp Y (ferromagnetic in r²SCAN+rVV10, unlike the real metal; the moments lower that metal by about 40 meV per Y atom), hcp Sc (ferromagnetic in r²SCAN+rVV10, unlike the real metal; the moments lower that metal by about 40 meV per Sc atom) and solid Br₂.", "The magnetic order is undecided, since the lowest states are too close to rank with confidence. The spins lie 7.1 Å or more apart and hardly couple, so they would be paramagnetic at all but the lowest temperatures.", "The band gap is indirect, from Γ to a point near k = (0.63, −0.31, 0.21). Both edges of the gap belong to the majority spin. The least direct gap within one spin lies at a point near k = (0.25, 0.25, 0.08). Here k is in the reciprocal axes of the conventional cell."], "on_the_method": {"known_error": "On compounds with a large volume per atom in our tests, it missed measured formation enthalpies by 0.06 eV per atom and volumes by 1.7% on average. Its competing phases and elements may have used any of our builds. Put on one zero, their energies agreed within 0.13 meV per atom in nine of ten, but about one magnetic run in fifty ended in another state."}}, "run_times": {"relaxation_and_ground_state": ["The learned potential PET-MAD, first guess at the structure, which DFT may not use (18 atoms): 16 s on 4 vCPUs (Intel Xeon).", "r²SCAN+rVV10 single point, 8 runs (spin-polarised): from 10 s (18 atoms, 32 k-points, light settings) to 45 s (36 atoms, 16 k-points, light settings) on 16 vCPUs (Intel Xeon), summing to 3.0 min.", "r²SCAN+rVV10 single point (18 atoms, 32 k-points, light settings): 25 s on 4 vCPUs (Intel Xeon).", "r²SCAN+rVV10 relaxation, 3 runs (18 atoms, spin-polarised): from 18 s (75 k-points, 2 steps) to 29 s (32 k-points, 7 steps) on 16 vCPUs (Intel Xeon), summing to 66 s.", "r²SCAN+rVV10 single point with band energies, 2 runs (18 atoms, 75 k-points, spin-polarised): 24 s (bands at 27 k-points) and 33 s (bands at 37 k-points) on 16 vCPUs (Intel Xeon).", "Together these used 84 vCPU-minutes."]}}